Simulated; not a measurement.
{"formula": "ZnNi2O4", "space_group": "I4_1/amd", "property": "effective masses", "method": {"name": "r²SCAN+U without spin–orbit coupling or phonons, as the bare bands' conductivity masses, averaged over each edge's carriers at 300 K", "program": "The DFT code and BoltzTraP2 26.3.1", "known_error": "Our tests don't cover masses that fail their checks, or that are from a gap under 0.1 eV."}, "notes": ["Carrier masses, by BoltzTraP2 on the DFT code's bands in r²SCAN+U without spin–orbit coupling, whose gap is 0.06 eV. They are averaged over the carriers in all of a band edge's valleys at 300 K, with one relaxation time. Below, k is in the reciprocal axes of the conventional cell. The figures in these notes are only a guide, and aren't given as values.", "These masses can depend strongly on the U, and with the same U two codes differed by a quarter in one of our tests. Real carriers in such a crystal may hop as small polarons, which are left out.", "The remaining notes are on the crystal's structure and ground state.", "In our tests on oxides, the gap in r²SCAN with a U missed measured ones by 0.5 eV on average, and was about as often too wide as too narrow.", "r²SCAN+U can choose the wrong magnetic order, or give one to a crystal that really has none."], "caution": "Some of these results are doubtful; see the notes after them.", "values": {"electron_mass_mₑ": null, "hole_mass_mₑ": null}, "structure": {"origin_choice": 2, "cell": {"a": 5.602, "c": 8.8}, "sites": [["Zn", "4a", 0, 0.75, 0.125], ["Ni", "8d", 0, 0, 0.5], ["O", "16h", 0, 0.0241, 0.2618]], "relaxed_in": "r²SCAN+U (U = 2.4 eV on Ni)", "starting_structure": "a calculated one from the Open Quantum Materials Database"}, "ground_state": {"method": "r²SCAN+U", "program": "dft", "energy_above_hull_meV_per_atom": 0, "magnetic_order": "ferromagnetic", "kind_of_order_is_decided_in_this_method": false}, "notes_on_the_results": {"notes": ["Electrons, whose edge lies at a point near k = (0.44, 0.43, 0.57): 1.29 mₑ in the ab plane and 1.37 along c, with a harmonic mean of 1.32. Their density-of-states mass, that of one band with both spins which would hold as many carriers as all their valleys do, is 2.37 mₑ. At the edge's own wavevector, the next band of its spin lies 0.13 eV higher. Among the states within 0.1 eV of the edge, that vertical distance falls to zero. The other spin's edge lies about 1.47 eV higher.", "Holes, whose edge lies at Γ: 2.44 mₑ in the ab plane and 1.22 along c, with a harmonic mean of 1.83. Their density-of-states mass, that of one band with both spins which would hold as many carriers as all their valleys do, is 1.14 mₑ. At the edge's own wavevector, the next band of its spin lies 0.30 eV lower. Among the states within 0.1 eV of the edge, that vertical distance falls to about 0.26 eV. The other spin's edge lies about 1.04 eV lower.", "With a gap under 0.1 eV the masses are unsure, since a slight error in the levels could close it, or change a light mass greatly.", "The remaining notes are on the crystal's structure and ground state.", "The magnetic order is undecided, since the lowest states are too close to rank with confidence."]}, "run_times": {"this_property": ["r²SCAN+U single point with band energies, 7 runs (14 atoms, 9×9×9 k-mesh, spin-polarised): from 14 s (bands at 1 k-point) to 32 s (bands at 255 k-points) on 16 vCPUs (AMD EPYC), summing to 2.7 min.", "BoltzTraP2, band interpolation and Boltzmann transport (14 atoms, 7 bands, 551 irreducible k-points): 28 s on 4 vCPUs (AMD EPYC).", "Together these used 45 vCPU-minutes."]}}